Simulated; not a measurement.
{"material": "amorphous La₁O₀.₉₁N₀.₃₉ on InGaAs₂", "family": "amorphous insulators on silicon, germanium and other cubic channels", "design": {"channel": "InGaAs2", "host": "La", "guest": null, "share": 0.4, "nitrogen": 0.3}, "what": "one periodic stack of amorphous La₁O₀.₉₁N₀.₃₉ and InGaAs₂(001), with two interfaces", "formula": "Ga24In24La55As40N25O57", "method": "A stack is periodic, with two abrupt interfaces on InGaAs₂(001), and has no native oxide, interlayer, hydrogen or fixed charge. Both of the channel's faces end in Ga and In. The insulator has just enough extra anions to take the electrons of the faces' cut bonds. The channel is an unstrained, ordered cell of eight atoms, and not a random alloy. The insulator was melted and quenched between the faces by the learned potential PET-MAD, with every mass set to 25 u, under restraints that keep the channel whole, its back bonds free of anions, the anions apart and the film unpolarised. Then r²SCAN relaxed it for up to about eight steps at one k-point, with the channel's inner planes held, and lined up the two sides by the potentials at their atoms. The insulator's edges are medians over 6 cells of the glass alone, which PET-MAD quenched and r²SCAN relaxed. They are from PBE0 with 1/ε∞ of exact exchange, in one snapshot of PET-MAD's zero-point and 300 K vibrations. The channel's edges are HSE06's at r²SCAN's lattice, with the valence edge raised as spin–orbit coupling raises r²SCAN's. The code is our DFT code, but for the channel's lattice and spin–orbit shift and the glass's ε∞, which are VASP's.", "check_against_measurements": {"summary": "This method failed its check, against internal photoemission from one group on 12 channels and photoemission from seven groups on silicon. Between channels, a change in the insulator's conduction edge over the channel's valence edge was 0.68 eV off (root mean square), where 0.5 was allowed and predicting no change gives 0.70. A change of insulator was 0.69 eV off for electrons, against 0.64, and 0.87 for holes, against 0.92. Without silica, both were about twice as far off as predicting no change. Against internal photoemission, the conduction edges of insulators other than silica lay 0.5 eV too low on silicon, on average, and 0.5 eV too high on germanium. Barriers for holes were 0.7 eV too high on average, and Al₂O₃'s and HfO₂'s on silicon 0.9 to 2.3 eV too high. Nine of the alloy channels weren't compared, SiGe among them. The channel's gap, which the barrier for electrons subtracts, is unchecked, as are the density, the permittivity and the bonds.", "properties": {}}, "caveats": ["The potential feels no long-range field, and it sets where the ions near the interface end up, and so the interface's dipole. Melting eight pairs again in r²SCAN moved their mean barriers by up to 0.7 eV, and the standard errors leave that out.", "A stack has a gap if r²SCAN gives it over 0.3 eV at its one k-point. The others are averaged in, and the mean is unsound if they are the majority.", "By our own rule, a cell is partly crystallised if its cations' strongest Bragg peak is over half a perfect crystal's. Glassy ones have 0.15 to 0.4 of it, and some lie between.", "The hybrid's gaps of these glasses can miss those of real films by about 2 eV either way. Silica's is 9.9 eV against a measured 8.9 (Afanas'ev and Stesmans, 2000)."], "this_stack": {"electron_barrier_ev": 1.353, "hole_barrier_ev": 0.924, "r2scan_gap_at_one_k_point_ev": 0.85}, "mean_of_all_stacks": {"electron_barrier_ev": 1.502, "hole_barrier_ev": 0.777, "percent_with_a_gap": 100.0}, "partly_crystallised": false, "strongest_bragg_peak_of_the_cations": 0.257, "mean_atom_of_the_channel_faces": {"bonds_to_insulator_anions": 1.812, "bonds_to_insulator_cations": 0.0, "bonds_along_the_face": 0.125, "share_with_under_four_bonds": 0.188}, "largest_force_left_ev_angstrom": 0.046, "quench_ps": 13.8, "structure_from_learned_potential": {"lattice_angstrom": [[11.782, 0.0, 0.0], [0.0, 11.782, 0.0], [0.0, 0.0, 35.458]], "sites_fractional": [["Ga", 0.9956, 0.9863, 0.4089], ["In", 0.1972, 0.1948, 0.4215], ["Ga", 0.0045, 0.4919, 0.4137], ["In", 0.3024, 0.7737, 0.4247], ["Ga", 0.4942, 0.9924, 0.4165], ["In", 0.7336, 0.1972, 0.4268], ["Ga", 0.5192, 0.5187, 0.4158], ["In", 0.7746, 0.7594, 0.4258], ["As", 0.1167, 0.3603, 0.3766], ["As", 0.3724, 0.1219, 0.3751], ["As", 0.1284, 0.8572, 0.3783], ["As", 0.3926, 0.6329, 0.3754], ["As", 0.6234, 0.3622, 0.3796], ["As", 0.8792, 0.1238, 0.3747], ["As", 0.6225, 0.8678, 0.3787], ["As", 0.8861, 0.6232, 0.3774], ["Ga", 0.9947, 0.2474, 0.3318], ["In", 0.2433, 0.9914, 0.3321], ["Ga", 0.0029, 0.7486, 0.3332], ["In", 0.2537, 0.5021, 0.334], ["Ga", 0.4996, 0.2524, 0.3331], ["In", 0.7464, 0.9959, 0.3331], ["Ga", 0.5053, 0.7526, 0.3328], ["In", 0.7468, 0.4958, 0.3339], ["As", 0.1151, 0.125, 0.2907], ["As", 0.385, 0.375, 0.2907], ["As", 0.1151, 0.625, 0.2907], ["As", 0.385, 0.875, 0.2907], ["As", 0.6151, 0.125, 0.2907], ["As", 0.885, 0.375, 0.2907], ["As", 0.6151, 0.625, 0.2907], ["As", 0.885, 0.875, 0.2907], ["Ga", 0.0, 0.0, 0.2492], ["In", 0.25, 0.25, 0.2492], ["Ga", 0.0, 0.5, 0.2492], ["In", 0.25, 0.75, 0.2492], ["Ga", 0.5, 0.0, 0.2492], ["In", 0.75, 0.25, 0.2492], ["Ga", 0.5, 0.5, 0.2492], ["In", 0.75, 0.75, 0.2492], ["As", 0.1151, 0.375, 0.2077], ["As", 0.385, 0.125, 0.2077], ["As", 0.1151, 0.875, 0.2077], ["As", 0.385, 0.625, 0.2077], ["As", 0.6151, 0.375, 0.2077], ["As", 0.885, 0.125, 0.2077], ["As", 0.6151, 0.875, 0.2077], ["As", 0.885, 0.625, 0.2077], ["Ga", 0.0, 0.25, 0.1661], ["In", 0.25, 0.0, 0.1661], ["Ga", 0.0, 0.75, 0.1661], ["In", 0.25, 0.5, 0.1661], ["Ga", 0.5, 0.25, 0.1661], ["In", 0.75, 0.0, 0.1661], ["Ga", 0.5, 0.75, 0.1661], ["In", 0.75, 0.5, 0.1661], ["As", 0.1151, 0.125, 0.1246], ["As", 0.385, 0.375, 0.1246], ["As", 0.1151, 0.625, 0.1246], ["As", 0.385, 0.875, 0.1246], ["As", 0.6151, 0.125, 0.1246], ["As", 0.885, 0.375, 0.1246], ["As", 0.6151, 0.625, 0.1246], ["As", 0.885, 0.875, 0.1246], ["Ga", 0.9954, 0.0004, 0.0819], ["In", 0.2557, 0.249, 0.0802], ["Ga", 0.0031, 0.4996, 0.0835], ["In", 0.2462, 0.7585, 0.083], ["Ga", 0.4937, 0.0056, 0.0816], ["In", 0.745, 0.252, 0.0809], ["Ga", 0.5086, 0.4924, 0.0829], ["In", 0.7516, 0.7501, 0.0833], ["As", 0.1226, 0.3853, 0.0417], ["As", 0.3809, 0.122, 0.0329], ["As", 0.1173, 0.8874, 0.0379], ["As", 0.3892, 0.6256, 0.0442], ["As", 0.6018, 0.3654, 0.0366], ["As", 0.8795, 0.1221, 0.039], ["As", 0.6284, 0.8921, 0.0423], ["As", 0.8896, 0.6283, 0.0407], ["Ga", 0.9962, 0.2609, 0.0016], ["In", 0.2008, 0.0502, 0.9912], ["Ga", 0.056, 0.7126, 0.0058], ["In", 0.2154, 0.5561, 0.0033], ["Ga", 0.4963, 0.2019, 0.9769], ["In", 0.7293, 0.0335, 0.9915], ["Ga", 0.4943, 0.771, 0.013], ["In", 0.7774, 0.4624, 0.0076], ["La", 0.872, 0.8486, 0.849], ["N", 0.8888, 0.3545, 0.9794], ["O", 0.6625, 0.1264, 0.6857], ["La", 0.2659, 0.7693, 0.948], ["O", 0.7011, 0.5266, 0.6219], ["N", 0.3148, 0.0075, 0.6988], ["O", 0.6266, 0.608, 0.4441], ["La", 0.0464, 0.6856, 0.4885], ["N", 0.349, 0.1172, 0.68], ["La", 0.7195, 0.594, 0.8442], ["O", 0.2425, 0.6694, 0.4707], ["La", 0.877, 0.4146, 0.9194], ["La", 0.1765, 0.0451, 0.6441], ["O", 0.8275, 0.4296, 0.8232], ["O", 0.8972, 0.8978, 0.4384], ["N", 0.7418, 0.9718, 0.5335], ["La", 0.5833, 0.1655, 0.6239], ["N", 0.2778, 0.2211, 0.476], ["O", 0.7214, 0.5543, 0.9571], ["La", 0.77, 0.9552, 0.6032], ["N", 0.1862, 0.9692, 0.7812], ["La", 0.5135, 0.9518, 0.6847], ["La", 0.2557, 0.4576, 0.4849], ["O", 0.2402, 0.4987, 0.6612], ["O", 0.3368, 0.3464, 0.6032], ["O", 0.2316, 0.8384, 0.6165], ["La", 0.0881, 0.3285, 0.8468], ["N", 0.0256, 0.5072, 0.7432], ["La", 0.9009, 0.3527, 0.7626], ["La", 0.3209, 0.2209, 0.552], ["O", 0.5256, 0.7959, 0.5344], ["O", 0.6951, 0.2684, 0.7806], ["La", 0.8338, 0.7187, 0.9496], ["N", 0.3637, 0.5128, 0.5397], ["O", 0.8478, 0.7082, 0.8033], ["O", 0.1491, 0.3476, 0.5419], ["La", 0.762, 0.4971, 0.4773], ["La", 0.3748, 0.6213, 0.8428], ["La", 0.6845, 0.4331, 0.6816], ["La", 0.9249, 0.8019, 0.6728], ["La", 0.5043, 0.6223, 0.7383], ["O", 0.184, 0.127, 0.5857], ["O", 0.2376, 0.6822, 0.7373], ["N", 0.7965, 0.2849, 0.4742], ["La", 0.5483, 0.4779, 0.9302], ["La", 0.2066, 0.4906, 0.5847], ["N", 0.4538, 0.7467, 0.6809], ["La", 0.9976, 0.0544, 0.7847], ["La", 0.0366, 0.4716, 0.676], ["O", 0.5196, 0.4332, 0.7181], ["La", 0.0509, 0.8015, 0.5852], ["N", 0.4296, 0.2966, 0.9406], ["N", 0.013, 0.4915, 0.4653], ["O", 0.7613, 0.9566, 0.8003], ["N", 0.4343, 0.4533, 0.4559], ["La", 0.5332, 0.4449, 0.5792], ["La", 0.2055, 0.9021, 0.8452], ["La", 0.4796, 0.6261, 0.4986], ["La", 0.0898, 0.625, 0.8869], ["O", 0.0633, 0.7652, 0.837], ["N", 0.0646, 0.2428, 0.7849], ["O", 0.5619, 0.9012, 0.7503], ["O", 0.4621, 0.7978, 0.9636], ["La", 0.9974, 0.2968, 0.4901], ["N", 0.5872, 0.0989, 0.4476], ["La", 0.673, 0.0927, 0.7531], ["N", 0.3797, 0.0209, 0.536], ["La", 0.7419, 0.7831, 0.7509], ["N", 0.2669, 0.5576, 0.9455], ["O", 0.6819, 0.8184, 0.8704], ["La", 0.5487, 0.9773, 0.5021], ["La", 0.3215, 0.8601, 0.7508], ["O", 0.8773, 0.3718, 0.5439], ["La", 0.7316, 0.2753, 0.8477], ["O", 0.7671, 0.8994, 0.9513], ["O", 0.4775, 0.987, 0.8724], ["La", 0.4177, 0.1788, 0.8841], ["La", 0.2242, 0.3524, 0.9412], ["La", 0.0189, 0.2429, 0.5873], ["O", 0.0526, 0.6658, 0.6512], ["O", 0.0144, 0.4324, 0.6107], ["O", 0.561, 0.2566, 0.5617], ["O", 0.4642, 0.1425, 0.7676], ["O", 0.1811, 0.5223, 0.8318], ["O", 0.9501, 0.1471, 0.531], ["La", 0.2607, 0.697, 0.6685], ["La", 0.8725, 0.1603, 0.6753], ["O", 0.0578, 0.6289, 0.5524], ["La", 0.6379, 0.7103, 0.649], ["O", 0.2576, 0.7439, 0.8849], ["O", 0.9774, 0.9553, 0.636], ["O", 0.307, 0.3333, 0.7377], ["O", 0.8691, 0.3529, 0.6928], ["La", 0.5811, 0.9141, 0.9232], ["N", 0.1052, 0.19, 0.97], ["N", 0.5944, 0.0919, 0.9572], ["O", 0.6937, 0.4115, 0.8916], ["O", 0.0677, 0.4389, 0.9036], ["O", 0.9411, 0.8197, 0.737], ["O", 0.4071, 0.5147, 0.7889], ["O", 0.0756, 0.0749, 0.4471], ["O", 0.2, 0.9651, 0.9366], ["O", 0.5309, 0.5869, 0.8786], ["O", 0.7855, 0.1653, 0.6075], ["La", 0.2744, 0.1434, 0.7489], ["O", 0.8775, 0.6538, 0.8893], ["O", 0.9215, 0.2475, 0.8816], ["O", 0.0165, 0.9956, 0.8517], ["N", 0.5636, 0.9539, 0.6177], ["O", 0.8355, 0.7022, 0.4826], ["O", 0.0712, 0.8737, 0.5204], ["O", 0.0322, 0.7287, 0.9526], ["O", 0.5266, 0.2812, 0.8441], ["La", 0.215, 0.4791, 0.7653], ["La", 0.4986, 0.332, 0.7788], ["La", 0.0615, 0.103, 0.9097], ["La", 0.7479, 0.2171, 0.5366], ["La", 0.725, 0.7506, 0.5368], ["La", 0.8677, 0.5326, 0.5825], ["O", 0.6055, 0.6894, 0.7959], ["N", 0.3921, 0.9131, 0.452], ["La", 0.5609, 0.8814, 0.8212], ["La", 0.3666, 0.3383, 0.6719], ["O", 0.0552, 0.2018, 0.6536], ["La", 0.4569, 0.2587, 0.4434], ["La", 0.914, 0.9807, 0.4985], ["O", 0.5452, 0.349, 0.642], ["O", 0.738, 0.8607, 0.6765], ["N", 0.8394, 0.7594, 0.593], ["O", 0.3692, 0.8043, 0.8127], ["N", 0.6561, 0.5527, 0.5307], ["La", 0.0308, 0.6905, 0.7748], ["N", 0.6843, 0.6267, 0.7064], ["La", 0.2406, 0.9954, 0.4906], ["O", 0.8692, 0.131, 0.7389], ["N", 0.2114, 0.2193, 0.8856], ["La", 0.411, 0.8816, 0.5832]]}, "structure_after_r2scan": {"lattice_angstrom": [[11.782, 0.0, 0.0], [0.0, 11.782, 0.0], [0.0, 0.0, 35.458]], "sites_fractional": [["Ga", 0.9927, 0.9857, 0.4076], ["In", 0.1949, 0.1958, 0.4207], ["Ga", 0.0017, 0.4929, 0.4111], ["In", 0.2997, 0.7749, 0.4222], ["Ga", 0.4905, 0.9945, 0.4161], ["In", 0.7266, 0.196, 0.425], ["Ga", 0.5178, 0.5194, 0.414], ["In", 0.7694, 0.7549, 0.4241], ["As", 0.1138, 0.3586, 0.3751], ["As", 0.3721, 0.1251, 0.3745], ["As", 0.1257, 0.8575, 0.3768], ["As", 0.3919, 0.6336, 0.3739], ["As", 0.6195, 0.3611, 0.3779], ["As", 0.8778, 0.1249, 0.3738], ["As", 0.6191, 0.8677, 0.3787], ["As", 0.8846, 0.6263, 0.3754], ["Ga", 0.9933, 0.2462, 0.3312], ["In", 0.2442, 0.9929, 0.3323], ["Ga", 0.0023, 0.7488, 0.3323], ["In", 0.2523, 0.5007, 0.3342], ["Ga", 0.4973, 0.2508, 0.333], ["In", 0.7449, 0.9946, 0.3333], ["Ga", 0.5054, 0.7533, 0.3323], ["In", 0.7461, 0.4948, 0.3339], ["As", 0.1151, 0.125, 0.2907], ["As", 0.385, 0.375, 0.2907], ["As", 0.1151, 0.625, 0.2907], ["As", 0.385, 0.875, 0.2907], ["As", 0.6151, 0.125, 0.2907], ["As", 0.885, 0.375, 0.2907], ["As", 0.6151, 0.625, 0.2907], ["As", 0.885, 0.875, 0.2907], ["Ga", 0.0, 0.0, 0.2492], ["In", 0.25, 0.25, 0.2492], ["Ga", 0.0, 0.5, 0.2492], ["In", 0.25, 0.75, 0.2492], ["Ga", 0.5, 0.0, 0.2492], ["In", 0.75, 0.25, 0.2492], ["Ga", 0.5, 0.5, 0.2492], ["In", 0.75, 0.75, 0.2492], ["As", 0.1151, 0.375, 0.2077], ["As", 0.385, 0.125, 0.2077], ["As", 0.1151, 0.875, 0.2077], ["As", 0.385, 0.625, 0.2077], ["As", 0.6151, 0.375, 0.2077], ["As", 0.885, 0.125, 0.2077], ["As", 0.6151, 0.875, 0.2077], ["As", 0.885, 0.625, 0.2077], ["Ga", 0.0, 0.25, 0.1661], ["In", 0.25, 0.0, 0.1661], ["Ga", 0.0, 0.75, 0.1661], ["In", 0.25, 0.5, 0.1661], ["Ga", 0.5, 0.25, 0.1661], ["In", 0.75, 0.0, 0.1661], ["Ga", 0.5, 0.75, 0.1661], ["In", 0.75, 0.5, 0.1661], ["As", 0.1151, 0.125, 0.1246], ["As", 0.385, 0.375, 0.1246], ["As", 0.1151, 0.625, 0.1246], ["As", 0.385, 0.875, 0.1246], ["As", 0.6151, 0.125, 0.1246], ["As", 0.885, 0.375, 0.1246], ["As", 0.6151, 0.625, 0.1246], ["As", 0.885, 0.875, 0.1246], ["Ga", 0.9942, 0.0015, 0.0816], ["In", 0.2556, 0.2482, 0.0796], ["Ga", 0.0017, 0.5001, 0.0833], ["In", 0.2458, 0.7596, 0.0821], ["Ga", 0.4921, 0.0061, 0.0807], ["In", 0.7438, 0.2519, 0.0807], ["Ga", 0.5075, 0.4932, 0.0829], ["In", 0.7506, 0.751, 0.083], ["As", 0.1205, 0.3845, 0.0416], ["As", 0.3785, 0.1214, 0.0317], ["As", 0.1136, 0.8886, 0.0378], ["As", 0.3879, 0.6238, 0.0437], ["As", 0.5962, 0.3616, 0.0374], ["As", 0.8785, 0.123, 0.039], ["As", 0.6288, 0.8929, 0.0417], ["As", 0.8858, 0.6259, 0.0412], ["Ga", 0.9923, 0.2632, 0.0014], ["In", 0.1951, 0.051, 0.9893], ["Ga", 0.051, 0.7107, 0.0062], ["In", 0.2116, 0.5567, 0.0028], ["Ga", 0.4932, 0.2084, 0.9753], ["In", 0.7268, 0.0375, 0.9904], ["Ga", 0.4947, 0.7696, 0.0128], ["In", 0.7704, 0.4608, 0.0076], ["La", 0.8573, 0.8549, 0.8508], ["N", 0.8833, 0.3547, 0.9788], ["O", 0.652, 0.1238, 0.6833], ["La", 0.2627, 0.7743, 0.948], ["O", 0.6916, 0.5258, 0.6202], ["N", 0.3015, 0.008, 0.6984], ["O", 0.6274, 0.6089, 0.4399], ["La", 0.0383, 0.6872, 0.4871], ["N", 0.3323, 0.1145, 0.6794], ["La", 0.7044, 0.5978, 0.8451], ["O", 0.2326, 0.6783, 0.4677], ["La", 0.8648, 0.4163, 0.9193], ["La", 0.1638, 0.0425, 0.6434], ["O", 0.8168, 0.4332, 0.8208], ["O", 0.8934, 0.8957, 0.4358], ["N", 0.7335, 0.9728, 0.5311], ["La", 0.5763, 0.1655, 0.6219], ["N", 0.2731, 0.2327, 0.4737], ["O", 0.7112, 0.5526, 0.9577], ["La", 0.763, 0.9524, 0.6047], ["N", 0.1707, 0.9732, 0.7826], ["La", 0.499, 0.9499, 0.6828], ["La", 0.2476, 0.4605, 0.4832], ["O", 0.2281, 0.4939, 0.6596], ["O", 0.3298, 0.3482, 0.5998], ["O", 0.219, 0.8401, 0.6154], ["La", 0.0738, 0.3363, 0.8453], ["N", 0.0116, 0.5112, 0.7405], ["La", 0.889, 0.3542, 0.7611], ["La", 0.3035, 0.2173, 0.5502], ["O", 0.5166, 0.7976, 0.5335], ["O", 0.6798, 0.2756, 0.7772], ["La", 0.8226, 0.7211, 0.9514], ["N", 0.352, 0.5193, 0.5372], ["O", 0.8331, 0.7136, 0.8048], ["O", 0.1373, 0.3468, 0.54], ["La", 0.7536, 0.495, 0.477], ["La", 0.3599, 0.6259, 0.8414], ["La", 0.6712, 0.4343, 0.6812], ["La", 0.9154, 0.7934, 0.6738], ["La", 0.4883, 0.6272, 0.7364], ["O", 0.1673, 0.1285, 0.5849], ["O", 0.2359, 0.6824, 0.7341], ["N", 0.7861, 0.2861, 0.4719], ["La", 0.538, 0.4806, 0.9288], ["La", 0.1936, 0.4886, 0.5835], ["N", 0.4432, 0.743, 0.6738], ["La", 0.9854, 0.0592, 0.7863], ["La", 0.0259, 0.4662, 0.6748], ["O", 0.5047, 0.4382, 0.716], ["La", 0.04, 0.7968, 0.5852], ["N", 0.4232, 0.3027, 0.9396], ["N", 0.0105, 0.4917, 0.4622], ["O", 0.7429, 0.9607, 0.8008], ["N", 0.4285, 0.458, 0.4538], ["La", 0.5202, 0.4416, 0.5776], ["La", 0.1921, 0.9063, 0.847], ["La", 0.4723, 0.6284, 0.4974], ["La", 0.0782, 0.6301, 0.8901], ["O", 0.0479, 0.7704, 0.8392], ["N", 0.0501, 0.2471, 0.7838], ["O", 0.552, 0.9027, 0.7472], ["O", 0.4604, 0.7984, 0.9638], ["La", 0.9894, 0.3006, 0.4897], ["N", 0.5835, 0.0975, 0.447], ["La", 0.6588, 0.095, 0.7525], ["N", 0.3626, 0.0168, 0.5341], ["La", 0.7288, 0.784, 0.7515], ["N", 0.2517, 0.5624, 0.9442], ["O", 0.6656, 0.8217, 0.8699], ["La", 0.5396, 0.9812, 0.5033], ["La", 0.3012, 0.866, 0.7512], ["O", 0.8646, 0.3741, 0.5411], ["La", 0.7205, 0.281, 0.8455], ["O", 0.7637, 0.9067, 0.9486], ["O", 0.4711, 0.9939, 0.8724], ["La", 0.4052, 0.1832, 0.8825], ["La", 0.2135, 0.3556, 0.9401], ["La", 0.002, 0.2395, 0.5871], ["O", 0.0399, 0.6622, 0.6453], ["O", 0.0037, 0.4287, 0.6089], ["O", 0.5515, 0.2555, 0.5579], ["O", 0.4482, 0.1449, 0.7674], ["O", 0.1636, 0.5298, 0.8283], ["O", 0.9411, 0.1469, 0.5282], ["La", 0.2495, 0.6956, 0.6671], ["La", 0.8602, 0.1558, 0.6756], ["O", 0.0459, 0.6268, 0.5499], ["La", 0.6297, 0.7088, 0.6466], ["O", 0.2483, 0.7474, 0.885], ["O", 0.9676, 0.9485, 0.6363], ["O", 0.294, 0.3353, 0.7358], ["O", 0.855, 0.3504, 0.6909], ["La", 0.5738, 0.9201, 0.9231], ["N", 0.0998, 0.1911, 0.9694], ["N", 0.5925, 0.099, 0.9567], ["O", 0.6838, 0.4189, 0.8891], ["O", 0.056, 0.4418, 0.9028], ["O", 0.9292, 0.8118, 0.7369], ["O", 0.3933, 0.5191, 0.7868], ["O", 0.0747, 0.0745, 0.4444], ["O", 0.1929, 0.9651, 0.9349], ["O", 0.5162, 0.5903, 0.8768], ["O", 0.7805, 0.1644, 0.6047], ["La", 0.2597, 0.1467, 0.7487], ["O", 0.8632, 0.6544, 0.8915], ["O", 0.9073, 0.2519, 0.8801], ["O", 0.0007, 0.0013, 0.8528], ["N", 0.55, 0.9592, 0.6144], ["O", 0.8272, 0.7054, 0.4806], ["O", 0.0612, 0.8714, 0.5184], ["O", 0.02, 0.7266, 0.9536], ["O", 0.5151, 0.2858, 0.8424], ["La", 0.2032, 0.4851, 0.7627], ["La", 0.4843, 0.3359, 0.7777], ["La", 0.047, 0.1099, 0.909], ["La", 0.7393, 0.2131, 0.5344], ["La", 0.7157, 0.7536, 0.5351], ["La", 0.8585, 0.5331, 0.5816], ["O", 0.5917, 0.693, 0.7943], ["N", 0.3877, 0.9128, 0.4498], ["La", 0.5472, 0.8857, 0.8209], ["La", 0.3555, 0.3356, 0.6709], ["O", 0.0417, 0.199, 0.6527], ["La", 0.4544, 0.2631, 0.4451], ["La", 0.9041, 0.9801, 0.4967], ["O", 0.5348, 0.3478, 0.6402], ["O", 0.7325, 0.8645, 0.6708], ["N", 0.829, 0.7599, 0.59], ["O", 0.3548, 0.8096, 0.8123], ["N", 0.6446, 0.5544, 0.5284], ["La", 0.0119, 0.6861, 0.7789], ["N", 0.672, 0.631, 0.7047], ["La", 0.2309, 0.9825, 0.4888], ["O", 0.8545, 0.1275, 0.7386], ["N", 0.1984, 0.2241, 0.8838], ["La", 0.3995, 0.8779, 0.5826]]}, "definitions": "The barrier for holes is the channel's valence edge less the insulator's, and that for electrons is the insulator's conduction edge less the channel's. By our own rule, the glass's valence edge passes over one filled level for every 20 anions, which in oxides usually puts it 0.2 to 0.7 eV under the highest, and with nitrogen can put it further. Its conduction edge passes over up to as many empty levels that are spread over fewer than ten atoms.", "run_times": ["r²SCAN and HSE06 on the channel's crystal in our DFT code (8 atoms): 279 s on 16 vCPUs (AMD EPYC).", "melt, quench and vibrations of the glass with PET-MAD, 6 runs (92 atoms): 809 to 1,671 s each on 4 vCPUs (AMD EPYC, Intel Xeon).", "r²SCAN relaxation of the glass in our DFT code, 6 runs (92 atoms): 412 to 1,314 s each on 16 vCPUs (AMD EPYC).", "levels of the glass in our DFT code, once with HSE06 and twice with dielectric-dependent PBE0, 6 runs (92 atoms): 327 to 481 s each on 16 vCPUs (AMD EPYC).", "melt and quench of the insulator on the channel with PET-MAD, 10 runs (225 atoms): 472 to 1,448 s each on 16 vCPUs (AMD EPYC, Intel Xeon).", "r²SCAN relaxation of the stack in our DFT code, 10 runs (225 atoms): 410 to 876 s each on 16 vCPUs (AMD EPYC, Intel Xeon)."]}